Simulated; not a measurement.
{"formula": "YInSi", "space_group": "Cmcm", "property": "relaxed structure and formation energy", "method": {"name": "r²SCAN", "program": "dft", "known_error": "On alloys and other crystals with few anions or none in our tests, it missed measured formation enthalpies by 0.05 eV per atom and volumes by 1.5% on average. Its competing phases and elements may have used any of our builds. Put on one zero, their energies agreed within 0.13 meV per atom in nine of ten, but about one magnetic run in fifty ended in another state."}, "notes": ["A learned potential took the relaxation's first steps, and DFT finished it. No distortion of lower symmetry was looked for, except any that an order of spins or orbitals brings, so the crystal may be unstable against one.", "The hull is built from a list of measured and predicted phases of these elements, in the same method. Most of those were relaxed by a learned potential and then loosely by DFT, which in a few left the potential's cell as it was.", "In our tests the cohesive energies of 22 transition metals missed by 0.4 eV per atom on average, and a compound carries its elements' errors in proportion.", "The states at the Fermi level are averaged over about 0.1 eV.", "The formation energy is relative to hcp Y (ferromagnetic in r²SCAN, unlike the real metal; the moments lower that metal by about 40 meV per Y atom), tetragonal In and diamond Si."], "structure": {"cell": {"a": 4.213, "b": 17.087, "c": 3.794}, "sites": [["Y", "4c", 0, 0.0905, 0.25], ["In", "4c", 0, 0.287, 0.25], ["Si", "4c", 0, 0.4563, 0.25]], "relaxed_in": "r²SCAN", "before_relaxation": {"source": "a calculated one from the Alexandria database", "space_group": "Cmcm", "cell": {"a": 4.192, "b": 17.412, "c": 3.791}, "sites": [["Y", "4c", 0, 0.09, 0.25], ["In", "4c", 0, 0.2887, 0.25], ["Si", "4c", 0, 0.4569, 0.25]]}}, "values": {"formation_energy_eV_per_atom": -0.579, "energy_above_hull_meV_per_atom": 78, "cohesive_energy_eV_per_atom": 4.31, "band_gap_eV": 0.0, "states_at_fermi_level_per_eV_per_atom": 0.45, "unenhanced_sommerfeld_coefficient_mJ_per_K2_per_mol_of_atoms": 1.06, "density_g_per_cm3": 5.64, "volume_Å3_per_atom": 22.76, "magnetic_order": "none", "dimensions_of_bonding": 3, "is_polar": false, "nearest_neighbours_Å": {"Si–Si": 2.41, "In–Si": 2.89, "Y–Si": 2.95}, "neighbours": {"Y": "6 Si (4 at 2.95 and 2 at 3.11 Å), 5 In (1 at 3.36 and 4 at 3.52 Å) and 2 Y at 3.63 Å", "In": "1 Si at 2.89 Å, 4 In at 3.10 Å and 5 Y (1 at 3.36 and 4 at 3.52 Å)", "Si": "2 Si at 2.41 Å (104° apart), 1 In at 2.89 Å and 6 Y (4 at 2.95 and 2 at 3.11 Å)"}, "lowest_mixture_of_other_formulas": [{"formula": "YIn3", "space_group": "Pm-3m", "share_of_atoms": 0.444, "formation_energy_eV_per_atom": -0.528, "structure_is_from": "the Materials Project"}, {"formula": "Y3Si5", "space_group": "P-62c", "share_of_atoms": 0.444, "formation_energy_eV_per_atom": -0.725, "structure_is_from": "our own calculations"}, {"formula": "YSi", "space_group": "Cmcm", "share_of_atoms": 0.111, "formation_energy_eV_per_atom": -0.9, "structure_is_from": "the Materials Project"}], "energy_above_that_mixture_meV_per_atom": 78}, "notes_on_the_results": {"notes": ["Another structure of this formula, one built by analogy with a form of YAlSi, in space group Cmcm too but with its atoms arranged differently, lies 52 meV per atom above the crystal.", "No lower state came from starting with parallel or opposed spins."]}, "run_times": {"relaxation_and_ground_state": ["The learned potential PET-MAD, first guess at the structure, which DFT may not use (6 atoms): 17 s on 4 vCPUs (AMD EPYC).", "r²SCAN single point, 9 runs (6 atoms): from 6 s (252 k-points, light settings) to 15 s (224 k-points, spin-polarised, light settings) on 4 vCPUs (AMD EPYC), summing to 92 s.", "r²SCAN single point, 4 runs (12 atoms, spin-polarised, light settings): from 7 s to 10 s (both of those: 120 k-points) on 16 vCPUs (AMD EPYC), summing to 33 s.", "r²SCAN relaxation (6 atoms, 270 k-points, 7 steps): 21 s on 4 vCPUs (AMD EPYC).", "r²SCAN relaxation (6 atoms, 640 k-points, 6 steps): 12 s on 16 vCPUs (AMD EPYC).", "r²SCAN single point with band energies (6 atoms, 360 k-points, bands at 281 k-points): 7 s on 16 vCPUs (AMD EPYC).", "Together these used 23 vCPU-minutes."]}}